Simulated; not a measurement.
{"formula": "Bi2S3", "space_group": "Pnma", "property": "the elastic constants, and the bulk, shear and Young's moduli", "method": {"name": "small strains, starting from the crystal as relaxed in optB88-vdW", "program": "VASP 6.6.1", "run_in": "optB88-vdW", "as_run": ["VASP strained the relaxed crystal, in optB88-vdW."], "by_quantity": ["bulk modulus: optB88-vdW, Hill's mean"], "in_general": "The cell is strained slightly along each independent direction, its atoms are relaxed, and the elastic constants are read from the stresses, in the ground state's own method and magnetic order. The moduli are Hill's means for a dense polycrystal at 0 K. They say how a perfect crystal gives at first, and nothing of when it yields or breaks. Our DFT code, VASP or ABINIT gives the forces and stresses, and our own scripts fit the constants to them. Outside our DFT code they also relax the atoms, and they correct VASP's stress for its cutoff."}, "notes": ["VASP strained the relaxed crystal, in optB88-vdW."], "caution": "Some of these results are doubtful; see the notes after them.", "structure": {"cell": {"a": 11.406, "b": 4.026, "c": 11.153}, "sites": [["Bi", "4c", 0.0103, 0.25, 0.1738], ["Bi", "4c", 0.3382, 0.25, 0.9664], ["S", "4c", 0.0502, 0.25, 0.6297], ["S", "4c", 0.2157, 0.25, 0.3057], ["S", "4c", 0.3781, 0.25, 0.5569]], "relaxed_in": "optB88-vdW", "starting_structure": "a measured one from the Crystallography Open Database"}, "values": {"bulk_modulus_in_GPa": 35, "shear_modulus_in_GPa": 17, "Young's_modulus_in_GPa": 44}, "notes_on_the_results": {"notes": ["Elastic constants in GPa (atoms relaxed under strains of about 1%, x along a and y in the plane of a and b): C₁₁ = 41.6, C₁₂ = 22.7, C₁₃ = 19.9, C₂₂ = 86.5, C₂₃ = 27.0, C₃₃ = 65.3, C₄₄ = 30.7, C₅₅ = 22.0, C₆₆ = 5.9.", "A polycrystal, by Hill's mean: bulk modulus 35.0 GPa, shear modulus 17.0 GPa, Young's modulus 44.0 GPa, Poisson's ratio 0.29. The crystal is so anisotropic that the mean is only a rough guide, since Reuss's and Voigt's bounds put the shear modulus between 14.1 and 20.0 GPa."]}, "run_times": {"this_calculation": ["The learned potential PET-OMat, finite-difference Hessian to precondition DFT's relaxation, 7 runs (20 atoms): 11 to 13 s each on 4 vCPUs (AMD EPYC), summing to 89 s.", "VASP, optB88-vdW relaxation in a fixed cell for the elastic constants, 7 runs (20 atoms, 40 k-points): from 4.8 min (3 steps) to 13 min (4 steps) on 32 vCPUs, summing to 48 min.", "Together these used 26 vCPU-hours."]}}